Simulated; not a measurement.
{"formula": "La", "space_group": "P6_3/mmc", "property": "the elastic constants, and the bulk, shear and Young's moduli", "method": {"name": "small strains, starting from the crystal as relaxed in r²SCAN+rVV10", "program": "our DFT code", "run_in": "r²SCAN+rVV10", "as_run": ["Our DFT code strained the relaxed crystal, in r²SCAN+rVV10."], "in_general": "The cell is strained slightly along each independent direction, its atoms are relaxed, and the elastic constants are read from the stresses, in the ground state's own method and magnetic order. The moduli are Hill's means for a dense polycrystal at 0 K. They say how a perfect crystal gives at first, and nothing of when it yields or breaks. Our DFT code, VASP or ABINIT gives the forces and stresses, and our own scripts fit the constants to them. Outside our DFT code they also relax the atoms, and they correct VASP's stress for its cutoff."}, "notes": ["Our DFT code strained the relaxed crystal, in r²SCAN+rVV10."], "values": {"bulk_modulus_in_GPa": 23, "shear_modulus_in_GPa": 13, "Young's_modulus_in_GPa": 34}, "structure": {"cell": {"a": 3.739, "c": 11.895}, "sites": [["La", "2a", 0, 0, 0], ["La", "2c", "1/3", "2/3", 0.25]], "relaxed_in": "r²SCAN+rVV10", "starting_structure": "a measured one from the Crystallography Open Database"}, "notes_on_the_results": {"notes": ["Elastic constants in GPa (atoms relaxed under strains of about 2%, x along a and y in the plane of a and b): C₁₁ = 42.8, C₁₂ = 18.4, C₁₃ = 9.9, C₃₃ = 48.9, C₄₄ = 12.0.", "A polycrystal, by Hill's mean: bulk modulus 23.4 GPa, shear modulus 13.4 GPa, Young's modulus 33.7 GPa, Poisson's ratio 0.26."]}, "run_times": {"this_calculation": ["Our DFT code, r²SCAN+rVV10 relaxation in a fixed cell for the elastic constants, 4 runs (4 atoms, 2,800 k-points): from 9 s (1 step) to 83 s (4 steps) on 16 vCPUs, summing to 3.1 min."]}}